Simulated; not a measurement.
{"what": "the Cl 2p, Al 2p, W 4f and O 1s XPS lines at a defect", "defect": "Cl in place of O", "place": "1.8 Å from the electrode's outer plane at interface 1", "stack": "amorphous Al₂O₃ between W(110) electrodes with 6.2 more O per nm²", "series": ["XPS lines: Impurities in place of O at interface 1, in a stack of amorphous Al₂O₃ between W(110) electrodes with 6.2 more O per nm², by the element"], "model": "The clean cell has 259 atoms and an area of 114 Å², with sides of 10.4 and 11.0 Å. It repeats the electrode and the oxide with no vacuum, so it's a shorted capacitor with two interfaces, whose outer planes of metal are 19.1 Å apart. The electrode is 5 atomic planes of bcc W(110). It has r²SCAN's lattice. The oxide has 7 O atoms beyond its formula for each interface. So thin a glass lies partly in layers along the electrodes. The learned potential PET-MAD melted the oxide and cooled it over 19 ps to its bulk's density, with springs that kept the electrode whole and the layers from mixing. r²SCAN took the lowest of 3 such stacks, tried 14 local disturbances on it (none of the last round lowered it by over 0.06 eV), and relaxed its atoms and period. It is one model, and a real interface has many structures. A barrier comes from a straight line through the oxide's inner potentials, extended towards the metal, though in a glass they can bend. ", "method": "XPS binding energies by ΔSCF in VASP 6.6.1, with plane waves to 420 eV and PAW potentials, in the meta-GGA r²SCAN, the meta-GGA LAK and the GGA PBEsol, each self-consistent. A binding energy is the total energy with one core electron taken from one atom, less the ground state's, with the atoms held. The valence electrons relax about the hole. The hole is spherical and has no spin, and the other core electrons are frozen, so there are no multiplets, spin–orbit splittings, satellites or widths. The structures were relaxed beforehand in our DFT code's r²SCAN. The runs have the one k-point (¼, ¼, 0), 0.2 eV of Gaussian smearing and no spin. The electron goes to the Fermi level, so the cell stays neutral. The hole's periodic images are removed by this study's own model of a Gaussian charge between grounded plates, with the oxide's calculated optical permittivity. The metal's electrons screen the hole, partly on its own atom, whose gain is counted in the bands within about 1 eV of the Fermi level. Holes are made only in the metal and within about 5.5 Å of it, since in so small a cell a further one and its images can pull the oxide's conduction band down to the Fermi level. The defect has the lowest form that a search found near its site, from starts that were built by rule or proposed by learned potentials. It's named as it was built, and its bonds show what it became. Only a few of the added and near atoms have a hole. Most near ones were picked for a bond to an added atom or for the largest change of their potential in our DFT code, so they aren't typical. The Fermi level sets its charge. Its own images are removed by that model too, with the static permittivity and a charge that is fitted to the far atoms' levels. The PAW files are Al_GW, Cl_GW, O and W_sv_GW. Where mixing didn't settle, a run went on by direct minimisation, and any error from FEXCP is that first try's.", "known_errors": "Against measurements, this study's HSE06 values (r²SCAN's at metals) were off on average by 0.32 eV (28.4%) in 55 shifts of atoms at interfaces or defects (with the right sign in 50 of the 51 of 0.3 eV or more), 0.33 eV (12.1%) in 16 shifts between layers (with the right sign in 16 of the 16 of 0.3 eV or more) and 0.42 eV (42% of a typical shift of 1 eV) in 38 lines counted from another element's or from a metal's Fermi level. Our marks are 25% with nine right signs in ten for each of the first two groups, and 0.5 eV for the third. By those, the first misses. Without GeO₂'s values, whose miss led us to change Ge's PAW file, the first group was 0.29 eV (26.6%) off, and the first misses. 49 more measured values have no calculated one. A measured peak's assignment to a bonding is itself often inferred, and some were measured on another shell, as Ga's and Ge's 3d. Of the shifts in the first two groups, W's 3 were 0.08 eV (22%) off, too small; O's 12 were 0.50 eV (32.1%) off. As a test of the frozen core, HSE06's shifts between gas molecules were set against all-electron ΔSCF in PySCF: Cl 2p was, on average over 2 shifts, 0.04 eV (4%) too large; Al 2p was, on average over 2 shifts, 0.15 eV (12%) off; W 4f was, in one shift, 0.20 eV (5%) too large; O 1s was, on average over 15 shifts, 0.02 eV (1%) off. The oxide's binding energies include this model's interface dipole, and are probably too high: against 18 measurements, such stacks' barriers for electrons in our DFT code's HSE06 were 0.8 eV off on average (25%) with oxidised interfaces and 1.3 eV (42%) with stoichiometric ones, mostly too low. In r²SCAN, in two stacks on Ru, a 4 × 4 mesh of k-points lowered the metal's line by 0.12 to 0.13 eV, which can be most of a metal atom's shift, and six of the oxide's by up to 0.06 eV (6% of a shift of 1 eV). In four stacks, twice the area moved eight of the oxide's lines by −0.07 to +0.12 eV. It raised most those whose hole draws part of an electron into the oxide, as happens where the barrier is low. ", "notes": ["With the defect, Cl260 lies 2.8 Å from the site of O244, on which it was put; 17 bonds beyond the defect's own atoms have formed or broken, so the changes include a rearrangement of the stack."], "conventions": "A shift is positive where the binding energy is higher, and counts from a layer's mean line in the clean stack: Al 2p and O 1s from that of the amorphous Al₂O₃ and W 4f from that of the electrode. A mean line is that of the layer's regular inner atoms, with their mean initial state and the mean screening of up to three of them. In the oxide they are those 3 to 5.5 Å from the metal, which screens them more than it would a thick film, and so unevenly that this zero is uncertain by a few tenths of an eV. A shift's initial-state part is that of the core's Kohn–Sham level in the ground state, and its final-state part is the rest, which comes from how the hole is screened. Each binding energy is calculated as a difference from the same line in a gas, and put on an absolute scale by the measured Cl 2p₃/₂ at 207.22 eV in HCl (as given in Jolly, Lawrence Berkeley Laboratory report LBL-2565, 1974, on an old scale that is probably about 0.2 eV low), Al 2p at 79.33 eV in Al(C₅H₇O₂)₃ (as given in Schaaf, Lawrence Berkeley Laboratory preprint LBL-4176, 1975, on an old scale that is probably about 0.2 eV low), W 4f₇/₂ at 37.92 eV in W(CO)₆ (as given in Chen, Lawrence Berkeley Laboratory preprint LBL-11443, 1980) and O 1s at 539.9 eV in H₂O (as given in Huang, J. Chem. Theory Comput., 20, 7990, 2024). A shift uses no measured value. Bader charges are our DFT code's, in r²SCAN, without the hole. Atoms keep their numbers in the clean stack. A depth counts from the plane that divides two layers, which an interface's own atoms can lie on either side of. Added atoms follow the last. A change is an atom's binding energy with the defect, less its own in the clean stack. Places in Å count from the defect's centre, with z across the layers.", "mean_lines_of_the_clean_stack": [{"line": "W 4f", "layer": "electrode", "inner_atoms": 16, "of_which_a_hole_counts_in_the_mean": 1, "shift_eV": "the zero", "W 4f₇/₂ binding energy from the Fermi level, eV": {"r²SCAN": 31.12, "LAK": 31.19, "PBEsol": 31.16}, "standard_deviation_of_their_initial_state_shifts_in_PBEsol_eV": 0.02}, {"line": "Al 2p", "layer": "amorphous Al₂O₃", "inner_atoms": 24, "of_which_a_hole_counts_in_the_mean": 3, "shift_eV": "the zero", "Al 2p binding energy from the Fermi level, eV": {"r²SCAN": 75.48, "LAK": 75.54, "PBEsol": 75.42}, "standard_deviation_of_their_initial_state_shifts_in_PBEsol_eV": 0.29, "part of the line that is screening by the other layers, in the continuum model, eV": -0.61}, {"line": "O 1s", "layer": "amorphous Al₂O₃", "inner_atoms": 35, "of_which_a_hole_counts_in_the_mean": 3, "shift_eV": "the zero", "O 1s binding energy from the Fermi level, eV": {"r²SCAN": 532.08, "LAK": 532.12, "PBEsol": 532.11}, "standard_deviation_of_their_initial_state_shifts_in_PBEsol_eV": 0.33, "part of the line that is screening by the other layers, in the continuum model, eV": -0.52}], "the_same_atoms_in_the_clean_stack": [{"atom": "Al141", "place": "3.0 Å into the amorphous Al₂O₃ from the electrode's outer plane at interface 1", "bonds_angstrom": {"O121": 1.719, "O99": 1.736, "O191": 1.762, "O244": 1.788}, "bader_charge": 2.58, "Al 2p shift, eV": {"r²SCAN": -0.5, "LAK": -0.51, "PBEsol": -0.44}, "parts_of_PBEsol's_shift_eV": {"initial_state": -0.46, "final_state": 0.02}, "Al 2p binding energy from the Fermi level, eV": {"r²SCAN": 74.97, "LAK": 75.04, "PBEsol": 74.98}, "its_gain_of_electrons_with_the_hole_in_r²SCAN": 0.01}, {"atom": "W75", "place": "in the electrode's outer plane at interface 1", "bonds_angstrom": {"O246": 2.036, "O251": 2.128, "O244": 2.22, "W71": 2.661, "W58": 2.767, "W55": 2.858, "W70": 3.14, "W51": 3.228, "W62": 3.254}, "bader_charge": 0.84, "W 4f shift, eV": {"r²SCAN": 0.58, "LAK": 0.58, "PBEsol": 0.56}, "parts_of_PBEsol's_shift_eV": {"initial_state": 0.65, "final_state": -0.09}, "W 4f₇/₂ binding energy from the Fermi level, eV": {"r²SCAN": 31.7, "LAK": 31.77, "PBEsol": 31.72}}, {"atom": "O246", "place": "1.7 Å into the amorphous Al₂O₃ from the electrode's outer plane at interface 1", "bonds_angstrom": {"Al91": 1.799, "W75": 2.036, "W74": 2.049}, "bond_angles_degrees": [85, 108, 139], "bader_charge": -1.37, "O 1s shift, eV": {"r²SCAN": -1.35, "LAK": -1.45, "PBEsol": -1.13}, "parts_of_PBEsol's_shift_eV": {"initial_state": 0.2, "final_state": -1.33}, "O 1s binding energy from the Fermi level, eV": {"r²SCAN": 530.73, "LAK": 530.67, "PBEsol": 530.98}, "its_gain_of_electrons_with_the_hole_in_r²SCAN": -0.01}], "with_the_defect": [{"place": "1.8 Å into the amorphous Al₂O₃ from the electrode's outer plane at interface 1", "new_bonds_angstrom": {"W72–Al141": 2.8, "W72–O248": 2.37, "W79–O246": 2.15, "W79–Cl260": 2.37, "W80–Cl260": 2.41, "Al90–O210": 2.0, "O101–Al165": 1.85, "O101–Al201": 1.82, "Al126–O228": 1.86, "Al150–Cl260": 2.55, "O191–Al196": 1.99}, "broken_bonds_angstrom": {"W78–O101": 3.45, "W80–O101": 3.41, "Al108–O123": 3.54, "Al127–O191": 3.12, "O132–Al197": 2.36, "Al150–O210": 2.64, "Al165–O228": 3.14, "O175–Al193": 2.64, "Al192–O231": 2.46}, "atoms_with_a_hole": [{"atom": "Cl260", "which": "added", "place": "1.8 Å into the amorphous Al₂O₃ from the electrode's outer plane at interface 1", "bonds_angstrom": {"W79": 2.375, "W80": 2.409, "Al150": 2.55}, "bond_angles_degrees": [72, 124, 137], "bader_charge": -0.72, "Cl 2p₃/₂ binding energy from the Fermi level, eV": {"r²SCAN": 199.62, "LAK": 199.67, "PBEsol": 199.7}, "its_gain_of_electrons_with_the_hole_in_r²SCAN": -0.01}, {"atom": "Al141", "which": "3.3 Å from the defect's centre", "place": "2.6 Å into the amorphous Al₂O₃ from the electrode's outer plane at interface 1", "bonds_angstrom": {"O121": 1.761, "O99": 1.772, "O191": 1.789, "W72": 2.805}, "bader_charge": 2.35, "Al 2p shift, eV": {"r²SCAN": -1.99, "LAK": -2.06, "PBEsol": -1.77}, "parts_of_PBEsol's_shift_eV": {"initial_state": -0.91, "final_state": -0.86}, "Al 2p binding energy from the Fermi level, eV": {"r²SCAN": 73.48, "LAK": 73.48, "PBEsol": 73.65}, "its_gain_of_electrons_with_the_hole_in_r²SCAN": 0.01, "change_eV": {"r²SCAN": -1.49, "LAK": -1.56, "PBEsol": -1.34}, "parts_of_PBEsol's_change_eV": {"initial_state": -0.45, "final_state": -0.89}}, {"atom": "W75", "which": "4.6 Å from the defect's centre", "place": "in the electrode's outer plane at interface 1", "bonds_angstrom": {"O246": 2.029, "O251": 2.169, "W55": 2.62, "W58": 2.624, "W68": 2.636, "W71": 2.686, "W51": 3.03, "W62": 3.144, "W70": 3.166, "W72": 3.202}, "bader_charge": 0.57, "W 4f shift, eV": {"r²SCAN": 0.02, "LAK": 0.0, "PBEsol": 0.03}, "parts_of_PBEsol's_shift_eV": {"initial_state": 0.09, "final_state": -0.06}, "W 4f₇/₂ binding energy from the Fermi level, eV": {"r²SCAN": 31.14, "LAK": 31.2, "PBEsol": 31.19}, "change_eV": {"r²SCAN": -0.56, "LAK": -0.58, "PBEsol": -0.53}, "parts_of_PBEsol's_change_eV": {"initial_state": -0.55, "final_state": 0.02}}, {"atom": "O246", "which": "3.0 Å from the defect's centre", "place": "1.1 Å outside the electrode's outer plane at interface 1", "bonds_angstrom": {"Al91": 1.809, "W75": 2.029, "W74": 2.077, "W79": 2.153}, "bader_charge": -1.38, "O 1s shift, eV": {"r²SCAN": -0.53, "LAK": -0.66, "PBEsol": -0.33}, "parts_of_PBEsol's_shift_eV": {"initial_state": 1.11, "final_state": -1.44}, "O 1s binding energy from the Fermi level, eV": {"r²SCAN": 531.55, "LAK": 531.46, "PBEsol": 531.78}, "change_eV": {"r²SCAN": 0.82, "LAK": 0.79, "PBEsol": 0.8}, "parts_of_PBEsol's_change_eV": {"initial_state": 0.9, "final_state": -0.1}}], "near_atoms_angstrom": {"Cl260": [0.0, 0.0, 0.0], "W79": [-0.35, 1.34, -1.93], "W80": [-0.11, -1.45, -1.92], "Al150": [-1.22, -0.45, 2.19], "O237": [0.25, -1.47, 2.16], "O210": [0.82, 1.22, 2.22], "Al91": [0.88, 2.55, 1.03], "O121": [-2.28, 0.94, 1.59], "O247": [-0.53, -2.88, -0.35], "O101": [2.27, -1.84, 0.5], "O208": [2.43, 1.79, 0.02], "O246": [0.48, 2.9, -0.7], "Al165": [0.75, -2.79, 0.96], "W78": [2.47, 0.6, -1.93], "Al93": [1.68, -0.27, 2.73], "Al141": [-2.09, 2.49, 0.79], "W76": [-2.67, -0.79, -2.01], "W75": [-0.6, 4.07, -1.97]}, "PBEsol's initial-state changes of the near atoms' lines, with no hole, eV": {"W79 4f": 0.35, "W80 4f": -0.1, "Al150 2p": 0.23, "O237 1s": 0.46, "O210 1s": -0.18, "Al91 2p": -0.18, "O121 1s": -0.36, "O247 1s": -0.1, "O101 1s": -1.02, "O208 1s": -0.16, "O246 1s": 0.9, "Al165 2p": -0.2, "W78 4f": -0.48, "Al93 2p": -0.56, "Al141 2p": -0.45, "W76 4f": -0.18}}], "agreement_of_the_functionals_on_the_changes": {"margin": 0.1, "all methods": {"on_each_atom's_sign": {"agree": 3, "disagree": 0}, "on_each_pair's_order": {"agree": 3, "disagree": 0}}, "LAK against r²SCAN": {"on_each_atom's_sign": {"agree": 3, "disagree": 0}, "on_each_pair's_order": {"agree": 3, "disagree": 0}, "mean_difference": -0.04, "mean_absolute_difference_as_percent_of_the_mean_size": 4.2, "mean_absolute_difference_in_changes_between_atoms_as_percent_of_their_mean_size": 2.2}, "PBEsol against r²SCAN": {"on_each_atom's_sign": {"agree": 3, "disagree": 0}, "on_each_pair's_order": {"agree": 3, "disagree": 0}, "mean_difference": 0.0533, "mean_absolute_difference_as_percent_of_the_mean_size": 7.0, "mean_absolute_difference_in_changes_between_atoms_as_percent_of_their_mean_size": 7.4}}, "median minutes for one hole on 32 CPUs, with each functional starting from the last one's orbitals": {"PBEsol": 11.8, "r²SCAN": 6.8, "LAK": 8.9}, "run_times": ["single points of the ground state in VASP, in PBEsol, then r²SCAN, then LAK, 2 runs (259 atoms): 1,880 to 1,921 s each on 32 vCPUs (AMD EPYC).", "single points with a core hole in VASP, in PBEsol, then r²SCAN, then LAK, 14 runs (259 atoms): 914 to 4,561 s each on 32 vCPUs (AMD EPYC, Intel Xeon)."]}